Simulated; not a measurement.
{"formula": "TaRhP", "space_group": "Pnma", "property": "orbital make-up of the electronic states", "method": {"name": "r²SCAN, with Löwdin's projections of the states", "program": "our DFT code", "known_error": "In our tests on 61 crystals, our DFT code and VASP agreed within 0.05 eV on a centre and 1 point on a share nine times in ten, but another choice of orbitals often changes a share by 10 to 60% of itself, and typically moves a centre by 0.1 eV, or by 0.3 for an early metal's d and 0.7 for a metal's p."}, "notes": ["Our DFT code projects the states on free atoms' orbitals, made orthogonal by Löwdin's method, and our own script averages over energy, so counts and shares are approximate.", "A shell's centre is the mean energy of the middle 80% of its filled states, over all its element's atoms, and its marks are the means around their 10% and 90% points. Its count includes its share of the bonds, so a formally empty shell has one too.", "Energies are from the Fermi level, and states are counted down to −12 eV, or −17 for Ta 5d and P 3p. A shell may have gaps between its marks, so its centre is a mean and needn't be a level. Weight in a distant band can pull a mark far out, and the centre too.", "Densities of states are of both spins, and are converged to about 5%, except beside narrow peaks and in dips. Those at the Fermi level are averaged over about 0.1 eV, so beside a steep edge they take in its tail.", "The rest of the states lies in shells that aren't named, such as most elements' outer s, or in no orbital, as between the atoms. Most metals' empty p shells aren't projected on, so their neighbours' counts and shares take in part of that weight.", "These states are calculated without spin–orbit coupling, which would split Ta 5d."], "values": {"filled_shells": {"Ta 5d": {"electrons_per_atom": 4.1, "centre_eV": -3.49, "lower_mark_eV": -8.3, "upper_mark_eV": -0.6}, "Rh 4d": {"electrons_per_atom": 8.2, "centre_eV": -3.99, "lower_mark_eV": -6.8, "upper_mark_eV": -1.5}, "P 3p": {"electrons_per_atom": 3.5, "centre_eV": -6.12, "lower_mark_eV": -8.1, "upper_mark_eV": -2.5}}, "states_at_the_fermi_level_per_eV_per_atom": 0.56, "mean_states_per_eV_per_atom_in_ranges_from_the_fermi_level": {"−1.5 to 0 eV": 0.42, "−0.3 to 0 eV": 0.47, "0 to 0.3 eV": 0.61, "0 to 1.5 eV": 0.62}, "shares_at_the_fermi_level_percent": {"Ta 5d": 52, "Rh 4d": 32, "P 3p": 10, "the rest": 6}, "states_at_the_fermi_level_per_eV_per_atom_of_its_element": {"Ta 5d": 0.87, "Rh 4d": 0.54, "P 3p": 0.17}}, "structure": {"cell": {"a": 6.318, "b": 3.73, "c": 7.161}, "sites": [["Ta", "4c", 0.0302, 0.25, 0.1655], ["Rh", "4c", 0.1496, 0.25, 0.5629], ["P", "4c", 0.265, 0.25, 0.8729]], "relaxed_in": "r²SCAN", "starting_structure": "a calculated one from the Materials Project"}, "ground_state": {"method": "r²SCAN", "program": "our DFT code", "energy_above_hull_meV_per_atom": 32, "magnetic_order": "none"}, "notes_on_the_results": {"notes": ["Within 1.5 eV of the Fermi level the density of states, per eV and atom and averaged over about 0.1 eV, is highest (0.99) at +1.35 eV. Within 1.5 eV of the Fermi level it is lowest (0.14) at −0.75 eV."]}, "run_times": {"this_property": ["Our DFT code, r²SCAN single point with density of states (12 atoms, 300 k-points, 1,782-point k-mesh for the density of states): 25 s on 16 vCPUs (AMD EPYC)."]}}